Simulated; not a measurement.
{"formula": "LiBa2Al(CN2)4", "space_group": "P2_12_12_1", "property": "relaxed structure and formation energy", "method": {"name": "r²SCAN", "program": "dft", "known_error": "On compounds other than oxides and halides in our tests, it missed measured formation enthalpies by 0.06 eV per atom and volumes by 1.6% on average. Its competing phases and elements may have used any of our builds. Put on one zero, their energies agreed within 0.13 meV per atom in nine of ten, but about one magnetic run in fifty ended in another state."}, "notes": ["A learned potential took the relaxation's first steps, and DFT finished it. No distortion of lower symmetry was looked for, except any that an order of spins or orbitals brings, so the crystal may be unstable against one.", "The hull is built from a list of measured and predicted phases of these elements, in the same method. Most of those were relaxed by a learned potential and then loosely by DFT, which in a few left the potential's cell as it was.", "A label such as Ba1 counts that element's sites, in the structure's order.", "Our list of phases has no other structure of this formula, so none was compared.", "The gap in r²SCAN is typically 20 to 30% too narrow, by our tests."], "structure": {"cell": {"a": 6.89, "b": 11.814, "c": 11.886}, "sites": [["Li", "4a", 0.034, 0.1261, 0.1696], ["Ba", "4a", 0.2055, 0.8773, 0.4134], ["Ba", "4a", 0.2139, 0.3794, 0.5936], ["Al", "4a", 0.0274, 0.6222, 0.8331], ["C", "4a", 0.1606, 0.4182, 0.8768], ["C", "4a", 0.1597, 0.9236, 0.1107], ["C", "4a", 0.2206, 0.672, 0.6417], ["C", "4a", 0.2344, 0.1802, 0.3645], ["N", "4a", 0.0593, 0.989, 0.0589], ["N", "4a", 0.0744, 0.4978, 0.9246], ["N", "4a", 0.1081, 0.6014, 0.6857], ["N", "4a", 0.1209, 0.1071, 0.3377], ["N", "4a", 0.1459, 0.7471, 0.8958], ["N", "4a", 0.169, 0.2624, 0.0978], ["N", "4a", 0.2378, 0.1438, 0.6656], ["N", "4a", 0.2425, 0.3418, 0.8296]], "relaxed_in": "r²SCAN", "before_relaxation": {"source": "a calculated one from the Materials Project", "space_group": "P2_12_12_1", "cell": {"a": 6.971, "b": 11.935, "c": 12.101}, "sites": [["Li", "4a", 0.0327, 0.1248, 0.1699], ["Ba", "4a", 0.206, 0.8779, 0.4135], ["Ba", "4a", 0.2145, 0.3788, 0.5932], ["Al", "4a", 0.027, 0.6216, 0.8324], ["C", "4a", 0.1594, 0.4181, 0.8766], ["C", "4a", 0.1596, 0.9232, 0.1114], ["C", "4a", 0.2185, 0.6716, 0.6426], ["C", "4a", 0.2364, 0.1816, 0.3642], ["N", "4a", 0.0583, 0.9874, 0.0595], ["N", "4a", 0.0736, 0.4982, 0.9228], ["N", "4a", 0.1073, 0.6013, 0.6868], ["N", "4a", 0.1231, 0.1086, 0.3379], ["N", "4a", 0.1442, 0.7459, 0.8948], ["N", "4a", 0.1723, 0.2627, 0.0985], ["N", "4a", 0.2366, 0.1426, 0.6661], ["N", "4a", 0.2414, 0.3415, 0.8308]]}}, "values": {"formation_energy_eV_per_atom": -0.823, "energy_above_hull_meV_per_atom": 0, "cohesive_energy_eV_per_atom": 5.7, "band_gap_eV": 4.59, "gap_is_direct": false, "least_direct_gap_eV": 4.7, "density_g_per_cm3": 3.22, "volume_Å3_per_atom": 15.12, "magnetic_order": "none", "dimensions_of_bonding": 3, "is_polar": false, "nearest_neighbours_Å": {"C–N": 1.2, "Al–N": 1.84, "Li–N": 2.04, "Ba–N": 2.8}, "neighbours": {"Li": "4 N at 2.04 to 2.10 Å [LiN₄ tetrahedron, angles 103 to 119°]", "Ba1 and Ba2": "8 N at 2.80 to 3.08 Å", "Al": "4 N (2 at 1.84, 1 at 1.85 and 1 at 1.86 Å) [AlN₄ tetrahedron, angles 106 to 113°]", "C1, C2, C3 and C4": "2 N at 1.20 to 1.25 Å (177 to 179° apart)", "N1, N4, N6 and N8": "1 C at 1.20 to 1.21 Å, 1 Li at 2.04 to 2.10 Å and 2 Ba at 2.80 to 2.93 Å", "N2, N3, N5 and N7": "1 C at 1.25 Å, 1 Al at 1.84 to 1.86 Å (C–N–Al 114 to 136°) and 2 Ba at 2.87 to 3.08 Å"}, "shortest_distances_of_other_pairs_Å": {"Li–Ba": 3.54, "Ba–Al": 3.57}, "lowest_mixture_of_other_formulas": [{"formula": "BaCN2", "space_group": "I4/mcm", "share_of_atoms": 0.5, "formation_energy_eV_per_atom": -0.941, "structure_is_from": "our own calculations"}, {"formula": "LiAl(CN2)2", "space_group": "Pbcn", "share_of_atoms": 0.5, "formation_energy_eV_per_atom": -0.654, "structure_is_from": "the Materials Project"}], "energy_above_that_mixture_meV_per_atom": -26}, "notes_on_the_results": {"notes": ["Through its 4 N, Li shares edges with 3 Ba, and corners with 2 Ba. Through its 8 N, Ba1 shares edges with 2 Li, 3 Ba and 1 Al, and corners with 1 Li, 2 Ba and 1 Al. Through its 8 N, Ba2 shares edges with 1 Li, 3 Ba and 2 Al, and corners with 1 Li, 2 Ba and 1 Al. Through its 4 N, Al shares edges with 3 Ba, and corners with 2 Ba. That count leaves out C.", "The formation energy is relative to bcc Li, bcc Ba, fcc Al, graphite and N₂ molecules.", "The relaxed crystal is itself among the listed phases, one from the Materials Project, and the Materials Project or the COD lists a sample in its space group.", "No moments survive from a start with parallel spins.", "The band gap is indirect, from a point near k = (0.44, 0.04, 0.03) to Γ. The least direct gap lies at Γ. Here k is in the reciprocal axes of the conventional cell."]}, "run_times": {"relaxation_and_ground_state": ["The learned potential PET-MAD, first guess at the structure, which DFT may not use (64 atoms): 18 s on 4 vCPUs (AMD EPYC).", "r²SCAN single point, 2 runs (64 atoms): 23 s (12 k-points, spin-polarised) and 31 s (54 k-points) on 16 vCPUs (AMD EPYC).", "r²SCAN relaxation (64 atoms, 12 k-points, 5 steps): 26 s on 16 vCPUs (AMD EPYC).", "r²SCAN single point with band energies, 4 runs (64 atoms, 12 k-points): from 30 s (bands at 19 k-points) to 73 s (bands at 47 k-points) on 16 vCPUs (AMD EPYC), summing to 2.9 min.", "Together these used 68 vCPU-minutes."]}}